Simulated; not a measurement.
{"formula": "TlInSe2", "space_group": "I4/mcm", "property": "relaxed structure and ground state", "method": {"name": "vdW-DF-cx", "program": "VASP 6.6.1", "in_general": "The crystal is relaxed with density functional theory in VASP, a plane-wave PAW code, using vdW-DF-cx, a nonlocal van der Waals functional, with spin. DFT starts from a learned potential's guess (PET-MAD or PET-OMat) where that lies near the starting structure, and from the starting structure too where the guess goes far. A few collinear magnetic orders are tried wherever a moment survives, and the relaxation keeps the starting symmetry unless such an order lowers it. All this is at 0 K, for perfectly ordered crystals, without zero-point energy, spin–orbit coupling or a Hubbard U. VASP gives the energies, forces and stresses, and our own optimiser moves the atoms and the cell, with the stress corrected for the finite cutoff.", "caveats": ["Spin–orbit coupling, which is left out, may narrow or close this gap. In our tests on 202 insulators with thallium, pooled over methods from PBE and r²SCAN to hybrids and G₀W₀, it took 0.15 eV off the gap in the median, and up to 1.0."]}, "values": {"volume_Å3_per_atom": 27.29, "density_g_per_cm3": 7.26, "formation_energy_eV_per_atom": -0.506, "band_gap_eV": 0.49, "least_direct_gap_eV": 0.49, "magnetic_order": "none"}, "structure": {"cell": {"a": 7.984, "c": 6.85}, "sites": [["Tl", "4a", 0, 0, 0.25], ["In", "4b", 0, 0.5, 0.25], ["Se", "8h", 0.1774, 0.6774, 0]], "relaxed_in": "vdW-DF-cx", "starting_structure": "a measured one from the Crystallography Open Database", "before_relaxation": {"space_group": "I4/mcm", "cell": {"a": 8.064, "c": 6.833}, "sites": [["Tl", "4a", 0, 0, 0.25], ["In", "4b", 0, 0.5, 0.25], ["Se", "8h", 0.174, 0.674, 0]]}}, "measured": ["Measured at an unlisted temperature: a = 8.064 Å and c = 6.833 Å (Banys et al., Materials Letters 9, 269, 1990; COD 1537727). The relaxed volume is 1.7% smaller. In the measured cell, the relaxed fractional coordinates put every atom within 0.04 Å of its measured place."], "notes_on_the_results": {"notes": ["Relaxed TlInSe₂: space group I4/mcm, 8 atoms in the primitive cell, 27.29 Å³ per atom, 7.26 g/cm³", "Neighbours: Tl has 8 Se at 3.40 Å and 2 Tl at 3.42 Å. In has 4 Se at 2.64 Å [InSe₄ tetrahedron, angles 99 to 115°]. Se has 2 In at 2.64 Å (81° apart) and 4 Tl at 3.40 Å. The shortest In–In distance is 3.42 Å and Tl–In 3.99 Å.", "Formation energy: −0.506 eV per atom, from hcp Tl (space group P6_3/mmc), tetragonal In (space group I4/mmm) and trigonal Se (space group P3_121).", "Magnetism: no moments survive from a start with parallel spins.", "Band gap (vdW-DF-cx): 0.49 eV, direct, at the zone-boundary point k = (1, 0, 0). Spin–orbit coupling, which is left out, may narrow or close this gap. In our tests on 202 insulators with thallium, pooled over methods from PBE and r²SCAN to hybrids and G₀W₀, it took 0.15 eV off the gap in the median, and up to 1.0. Here k is in the reciprocal axes of the conventional cell."]}, "run_times": {"this_calculation": ["VASP, vdW-DF-cx single point (8 atoms, 3×3×3 k-mesh, spin-polarised, light settings): 43 s on 16 vCPUs (Intel Xeon).", "The learned potential PET-OMat, finite-difference Hessian to precondition DFT's relaxation, 2 runs (8 atoms): 10 s each on 4 vCPUs (AMD EPYC).", "VASP, vdW-DF-cx relaxation, 2 runs (8 atoms): 1.7 min (3×3×3 k-mesh, 5 steps) and 1.7 min (5×5×5 k-mesh, 3 steps) on 16 vCPUs (AMD EPYC).", "VASP, vdW-DF-cx single point with band energies (8 atoms, 5×5×5 k-mesh, bands at 64 k-points): 2.1 min on 16 vCPUs (Intel Xeon).", "Together these used 1.7 vCPU-hours."]}}